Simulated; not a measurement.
{"kind": "the pinning of a ferroelectric domain wall by a point defect", "material": "HfO₂", "phase": "the polar orthorhombic phase (Pca2₁), with its long axis a, its polar and spacer layers of oxygen stacked along b, and its polar axis c. Its non-polar parent is taken as the cubic fluorite", "condition": "on its own relaxed lattice", "wall": "180° wall on (010), with the tetragonal pattern reversed and the polar layers in register, which is locally Pbca", "domains": "B is A under the operation (a,b,−c) about a cation's site of the cubic fluorite. The tetragonal pattern is the oxygen columns' alternating shift along a.", "route": "As the wall moves, the threefold oxygens pass through the cations' plane, into the next tetrahedron along c. A layer that is half switched shears towards the monoclinic phase, and isn't counted as a form of this wall.", "defect": "Y in place of Hf paired with a vacancy of O, with a charge of +1", "site": "at (0, 0, 0) and (0.25, −0.25, −0.25) of the non-polar parent's cell. The oxygen's site has 3 cation neighbours in A and 3 in B", "method": "Plane-wave PAW DFT at 0 K, with no applied field and no zero-point energy, in our DFT code, whose builds are named with the runs below. The main method is r²SCAN+rVV10, on whose forces the structures were relaxed. The periodic cell has 168 sites and two walls, and is 35 Å long. Its vectors are held at the clean cell's, midway through a step. The defect repeats every 7.3 Å along the wall, one to 53 Å², and every energy is for that area. A uniform background balances its charge, with no correction. Its images make a charged sheet, whose field can attract a wall that is more polarisable than a domain. One wall was put at 4 places, 5.0 Å apart. At each, the defect began on its own site, wherever the switching had carried that, and its diffusion wasn't searched. Deep in a domain the defect lies 11.9 Å or more from either wall. Each time DFT relaxed it, the learned potential PET-MAD then relaxed 11 shaken copies, and DFT tried the lowest other forms that it found, and those from the wall's other places, if any. PET-MAD also relaxed up to 24 starts each time with one nearby oxygen moved by about 1 Å. DFT tried up to three low forms from those, and any like forms from the other places, short of a hop, which lowered none of the structures. Switching carries one part of the defect along, and a wall that leaves it behind wasn't calculated. A wall's stated distance leaves out any slide or lean of under a fifth of a step. At its lowest place, the host's moves and any empty site count from a clean cell whose wall lies only about there, which can shift them by 0.1 Å or more. A climbing elastic band joins each place to the next. It began on the clean wall's path, and on another too where PET-MAD found a lower one from other orders of the moving rows. The values in r²SCAN, PBEsol, LDA and HSE06 are single points on the main method's structures, stretched to each one's own lattice, which tend to agree better than separate relaxations would. Our DFT code's energies are on a shifted 2×2×1 k-mesh, at a cutoff of 540 eV (510 in HSE06). Its search for lower electronic states was on for each of those points, which were closed shells, without spin.", "numerical_checks": "For 55 cases in AlN, GaN and ZnO, a cell of 1.5 or 2 times the area, with longer columns, changed 54 bindings by 0.012 eV on average (7% of their mean size, and 0.15 eV at most, though some under 0.04 eV rose by half or more), and one by 0.22 eV, or 46% (GaN's N vacancy with a charge of +3, which took another form in the wider cell). But the barrier through the defect, less the clean wall's, fell in 46 of the 47 that have one, on average by about 100% of its mean size, and in nine enough to change its sign. For three defects in PbTiO₃, at 2.25 times the area, those two changes were 27% and 87%. For six at HfO₂'s Pbca wall, at twice the area, they were 7% and 104%, and for a charged vacancy the second changed sign. At another of HfO₂'s (010) walls three bindings fell by 8 to 38%, most for a charged vacancy that had held the wall partway through a step. So barriers, and such bindings, hold only for the cell that is named. Other walls of fluorites, and the niobates, hadn't been compared so. In 16 cases VASP's bindings on the same structures differed by 4% on average. Three times as many shaken copies changed none of 15 defects in AlN, HfO₂ and PbTiO₃ by over 1 meV, but shakes can miss a lower form altogether. Only fluorites can have had such starts, and the method says if they did. ", "series": ["The 180° wall on (010), with the tetragonal pattern reversed and the polar layers in register, which is locally Pbca, moving so that the threefold oxygens pass through the cations' plane, into the next tetrahedron along c, in HfO₂, on its own relaxed lattice, with a defect at (0, 0, 0) and (0.25, −0.25, −0.25) of the non-polar parent's cell, in a supercell of 168 sites, changing the defect", "The 180° wall on (010), with the tetragonal pattern reversed and the polar layers in register, which is locally Pbca, moving so that the threefold oxygens pass through the cations' plane, into the next tetrahedron along c, with Y in place of a cation paired with a vacancy of O, with a charge of +1, at (0, 0, 0) and (0.25, −0.25, −0.25) of the non-polar parent's cell, in a supercell of 168 sites, changing the crystal"], "lab_check": "No measured wall energy, barrier or binding energy was found for HfO₂ or ZrO₂, so these values are unchecked. Of the first twelve 180° walls calculated in Hf₀.₅Zr₀.₅O₂, the main method's lowest is the one that is locally Pbca, which is the one that has been imaged (PMC8814215). That is a weak test, since earlier calculations agree. A preprint's line scans find more La at two of HfO₂'s walls than in the domains (arXiv:2603.15041), and our mark, set beforehand, was that La paired with a vacancy binds by over 0.05 eV at more than half of the walls. It does so at four of the six that were calculated, one of them by only 0.07 eV, and the other two give no binding, since the vacancy hops. That too is weak, as it tests only a sign, and our rule for telling a hop was settled after those runs.", "doubts": ["Some of these results are doubtful; see the notes after them."], "frame": "The wall lies in the xy plane, with the domain A above it and B below, and a step moves it upwards, so that B grows. From the non-polar parent, A's cations are shifted against its anions towards +x, and B's towards −x, and at a 90° wall both towards +z as well. A row is a line of atoms along x.", "meanings": "The binding energy is how far the lowest of the wall's places lies below the defect deep in the domain that it prefers. It's about zero or negative for a defect that repels the wall. It's counted from the named site, and another may be far lower even in a domain. The highest climb is the largest rise from any place to a later one as the wall passes, where steps beyond those calculated are taken to have the clean barrier.", "binding_energy_eV": {"r²SCAN+rVV10": -0.056, "r²SCAN": -0.057, "PBEsol": -0.053, "LDA": -0.052, "HSE06": -0.058}, "energy_deep_in_B_less_that_deep_in_A_eV": {"r²SCAN+rVV10": -0.108, "r²SCAN": -0.082, "PBEsol": -0.072, "LDA": -0.12, "HSE06": -0.103}, "clean_wall's_barrier_eV": {"r²SCAN+rVV10": 0.826, "r²SCAN": 0.856, "PBEsol": 0.806, "LDA": 0.84, "HSE06": 0.93}, "barrier_of_the_step_through_the_defect_upwards_and_downwards_eV": {"r²SCAN+rVV10": [1.29, 1.065], "r²SCAN": [1.304, 1.134], "PBEsol": [1.231, 1.012], "LDA": [1.284, 0.982], "HSE06": [1.377, 1.22]}, "highest_climb_to_pass_the_defect_upwards_and_downwards_eV": {"r²SCAN+rVV10": [1.329, 1.434], "r²SCAN": [1.335, 1.412], "PBEsol": [1.257, 1.324], "LDA": [1.319, 1.435], "HSE06": [1.414, 1.513]}, "agreement": "The methods agree on the sign of the defect's binding energy to the wall, and span 10% of the largest value. The methods agree on the sign of the barrier of the step through the defect, as the mean of its two directions, less the clean wall's, and span 20% of the largest value. The methods agree on the sign of the highest climb to pass the defect, in the harder direction, less the clean wall's barrier, and span 15% of the largest value.", "as_the_wall_passes": {"states": ["defect deep in A", "wall 8.1 Å below the pair's middle", "top of band 1", "wall 3.1 Å below the pair's middle", "top of band 2", "wall 1.9 Å above the pair's middle", "top of band 3", "wall 6.9 Å above the pair's middle, in a changed form", "defect deep in B, in a changed form"], "energies_eV": {"r²SCAN+rVV10": [0.0, -0.004, 0.83, 0.036, 1.326, 0.26, 1.2, -0.052, -0.108], "r²SCAN": [0.0, -0.005, 0.858, 0.026, 1.33, 0.195, 1.186, -0.024, -0.082], "PBEsol": [0.0, -0.005, 0.801, 0.021, 1.253, 0.241, 1.135, -0.019, -0.072], "LDA": [0.0, -0.004, 0.834, 0.03, 1.314, 0.332, 1.225, -0.069, -0.12], "HSE06": [0.0, -0.004, 0.934, 0.033, 1.41, 0.191, 1.259, -0.045, -0.103]}}, "in_r²SCAN+rVV10": {"clean_wall_energy_mJ_per_m2": -39, "single_domain": {"lattice_Å": {"a": 5.231, "b": 5.018, "c": 5.043}, "change_of_polarisation_as_the_wall_passes_by_Berry_phases_µC_per_cm2": 136.1}, "deep_in_A": {"Y in place of Hf": {"distances_to_the_nearest_counter_ions_Å": [2.17, 2.2, 2.21, 2.25, 2.26, 2.27, 2.73, 3.53], "Bader_charge": 2.24}, "a vacancy of O": {"distances_of_the_nearest_counter_ions_from_the_empty_site_Å": [2.16, 2.25, 2.39, 3.27]}, "from_the_first_part_to_the_second_Å": [-1.84, 0.58, -0.96], "furthest_move_of_a_host_atom": "O, by 0.50 Å"}, "deep_in_B": {"Y in place of Hf": {"distances_to_the_nearest_counter_ions_Å": [2.23, 2.28, 2.29, 2.32, 2.4, 2.41, 2.43, 2.49], "Bader_charge": 2.27}, "a vacancy of O": {"distances_of_the_nearest_counter_ions_from_the_empty_site_Å": [2.16, 2.19, 2.4, 3.33]}, "from_the_first_part_to_the_second_Å": [-3.23, 0.61, -0.89], "furthest_move_of_a_host_atom": "O, by 1.26 Å"}, "at_the_lowest_of_the_wall's_places": {"Y in place of Hf": {"distances_to_the_nearest_counter_ions_Å": [2.23, 2.28, 2.29, 2.32, 2.4, 2.4, 2.43, 2.49], "Bader_charge": 2.27}, "a vacancy of O": {"distances_of_the_nearest_counter_ions_from_the_empty_site_Å": [2.17, 2.19, 2.39, 3.34]}, "from_the_first_part_to_the_second_Å": [-3.22, 0.6, -0.89], "furthest_move_of_a_host_atom": "O, by 1.28 Å"}}, "from_the_last_filled_level_to_the_first_empty_one_on_the_k-mesh_deep_in_A_deep_in_B_and_at_the_lowest_place_eV": {"about": "The charged sheet bends the bands across this cell, which can narrow these by 1 eV or more, and in a squat cell its images can widen them. So they're neither the crystal's gap nor a lone defect's level.", "r²SCAN+rVV10": [3.88, 4.57, 4.54], "HSE06": [4.92, 5.66, 5.63], "with_the_walls_and_no_defect": {"r²SCAN+rVV10": 5.1, "HSE06": 6.25}}, "structure_in_r²SCAN+rVV10": {"about": "The atoms within 3.9 Å of the first-named part of the defect at the lowest of the wall's places, in Å from it.", "atoms": ["Y 0.000 0.000 0.000", "O 1.440 -1.226 1.183", "O -1.265 1.220 1.456", "O -1.102 -1.609 1.193", "O 1.509 1.250 -1.239", "O 1.375 1.345 1.434", "O -1.385 1.483 -1.286", "O -1.474 -1.331 -1.400", "O 1.215 -1.688 -1.378", "Hf -2.339 -0.281 2.458", "Hf 2.359 -0.193 -2.583", "O -0.553 -0.784 3.419", "Hf 0.190 -2.598 2.459", "Hf -2.427 2.642 0.084", "Hf 2.718 2.353 0.146", "Hf 0.139 2.637 2.509", "Hf 2.621 -0.217 2.532", "Hf -0.166 -2.562 -2.596", "Hf 2.616 -2.589 0.084", "Hf -0.093 2.671 -2.539", "Hf -2.325 -2.878 0.146", "Hf -2.546 -0.258 -2.757"]}, "notes_on_the_results": {"doubts": ["Deep in B the defect shifted 1 of the rows beside it by over a third of a reversal.", "In 2 of the 6 relaxed structures, which are marked below, a host atom lies over 1 Å from its place in the clean cell, so the defect has changed its form there. Any value that rests on them includes that change, which in so narrow a cell can take in a whole layer of oxygen. Such a layer can be half reversed, so the wall's stated distances are then only nominal, a lower form at one place may have been refused as another's, and one step's barrier isn't like for like with other defects'.", "Band 3 has more humps than its images resolve, so a lower form or path may have been missed."]}, "run_times": ["r²SCAN+rVV10 relaxation of the unit cell in our DFT code, with starts or steps proposed by the learned potential PET-MAD, and its Berry phases (12 atoms): 73 s on 8 vCPUs (AMD EPYC).", "r²SCAN+rVV10 relaxations and elastic bands of a clean wall in our DFT code, with starts or steps proposed by the learned potential PET-MAD (84 atoms): 2,595 s on 8 vCPUs (AMD EPYC).", "r²SCAN+rVV10 single points in our DFT code, with a search for lower electronic states, 2 runs (84 to 168 atoms): 558 to 1,245 s each on 8 vCPUs (AMD EPYC).", "r²SCAN+rVV10 relaxations and elastic bands of the clean wall in the defect's cell, in our DFT code, with starts or steps proposed by the learned potential PET-MAD (168 atoms): 2,444 s on 16 vCPUs (AMD EPYC).", "r²SCAN+rVV10 relaxations of the defect with the wall at one place, in our DFT code, with starts or steps proposed by the learned potential PET-MAD, 6 runs (167 atoms): 404 to 590 s each on 8 vCPUs (AMD EPYC).", "r²SCAN+rVV10 relaxations in our DFT code, where the defect's forms at the wall's places differed, from each other's (167 atoms): 918 s on 8 vCPUs (AMD EPYC).", "a search by the learned potential PET-MAD for forms of the defect with one anion moved far, and r²SCAN+rVV10 relaxations in our DFT code of any low ones, 6 runs (167 atoms): 249 to 812 s each on 16 vCPUs (Intel Xeon, Intel Xeon 6975P-C, Intel Xeon Platinum 8488C).", "r²SCAN+rVV10 relaxations in our DFT code, where the defect's forms at the wall's places differed, from each other's (167 atoms): 464 s on 16 vCPUs (AMD EPYC).", "r²SCAN+rVV10 elastic bands of one step of the wall, in our DFT code, with starts or steps proposed by the learned potential PET-MAD (167 atoms): 1,986 s on 8 vCPUs (AMD EPYC).", "r²SCAN+rVV10 elastic bands of one step of the wall, in our DFT code, with starts or steps proposed by the learned potential PET-MAD, 2 runs (167 atoms): 1,626 to 4,362 s each on 16 vCPUs (AMD EPYC).", "r²SCAN relaxation of the unit cell in our DFT code, with starts or steps proposed by the learned potential PET-MAD, and its Berry phases (12 atoms): 61 s on 8 vCPUs (AMD EPYC).", "r²SCAN single points in our DFT code, with a search for lower electronic states (168 atoms): 1,211 s on 8 vCPUs (AMD EPYC).", "PBEsol relaxation of the unit cell in our DFT code, with starts or steps proposed by the learned potential PET-MAD, and its Berry phases (12 atoms): 63 s on 8 vCPUs (AMD EPYC).", "PBEsol single points in our DFT code, with a search for lower electronic states (168 atoms): 417 s on 8 vCPUs (AMD EPYC).", "LDA relaxation of the unit cell in our DFT code, with starts or steps proposed by the learned potential PET-MAD, and its Berry phases (12 atoms): 55 s on 8 vCPUs (AMD EPYC).", "LDA single points in our DFT code, with a search for lower electronic states (168 atoms): 275 s on 8 vCPUs (AMD EPYC).", "HSE06 relaxation of the unit cell in our DFT code, with starts or steps proposed by the learned potential PET-MAD (12 atoms): 63 s on 8 vCPUs (AMD EPYC).", "HSE06 single points in our DFT code, with a search for lower electronic states, 2 runs (167 to 168 atoms): 107 to 183 s each on one H200.", "r²SCAN+rVV10 single points in our DFT code, with a search for lower electronic states (167 atoms): 1,759 s on 16 vCPUs (AMD EPYC).", "r²SCAN single points in our DFT code, with a search for lower electronic states (167 atoms): 1,565 s on 16 vCPUs (AMD EPYC).", "PBEsol single points in our DFT code, with a search for lower electronic states (167 atoms): 436 s on 16 vCPUs (AMD EPYC).", "LDA single points in our DFT code, with a search for lower electronic states (167 atoms): 492 s on 16 vCPUs (AMD EPYC)."]}